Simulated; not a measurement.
{"formula": "LiYSiO4", "space_group": "Pnma", "property": "infrared spectrum", "method": {"name": "r²SCAN, from the harmonic vibrations at Γ and the Born charges", "program": "dft", "known_error": "In our tests of r²SCAN on 200 measured infrared and Raman lines of 41 crystals, half of the frequencies were within 1.6% and nine in ten within 7%, soft ones worst, but no intensity was compared with a measurement."}, "notes": ["By symmetry, the optical modes are 11Ag + 7B1g + 11B2g + 7B3g, seen in Raman spectra alone; 13B1u + 9B2u + 13B3u, seen in infrared spectra alone; and 10Au, seen in neither.", "Only a few kinds of bond are examined in naming a mode's motion, so it may also stretch others.", "The lines are at their harmonic, transverse frequencies, and a negative one is imaginary. Stability away from Γ wasn't calculated. Intensities are areas, averaged over directions and for a mole of the formula as it's written. A relative one has the largest as 100, and is null where symmetry forbids the line. Brackets give the direction of the field that is absorbed. Only the main shares of the kinetic energy are given.", "The remaining notes are on the crystal's structure and ground state.", "The gap in r²SCAN is typically 20 to 30% too narrow, by our tests."], "caution": "Some of these results are doubtful; see the notes after them.", "values": {"infrared_active_lines": 35, "strongest_line_cm-1": null, "as_calculated_for_the_unstable_structure": {"strongest_line_cm-1": 814, "its_intensity_km_per_mol": 828, "total_intensity_km_per_mol": 5006, "highest_polar_longitudinal_frequency_cm-1": 1069, "lines": [{"frequency_cm-1": -45, "symmetry": "B2u (∥ b)", "relative_intensity": 13, "raman_active": false, "kinetic_energy": "Li 71%, O 24%"}, {"frequency_cm-1": -43, "symmetry": "Au", "relative_intensity": null, "raman_active": false, "kinetic_energy": "Li 65%, O 30%"}, {"frequency_cm-1": 87, "symmetry": "Ag", "relative_intensity": null, "raman_active": true, "kinetic_energy": "Y 59%, O 30%"}, {"frequency_cm-1": 93, "symmetry": "B3g", "relative_intensity": null, "raman_active": true, "kinetic_energy": "Y 76%, O 16%"}, {"frequency_cm-1": 124, "symmetry": "Au", "relative_intensity": null, "raman_active": false, "kinetic_energy": "O 31%, Li 27%, Y 25%"}, {"frequency_cm-1": 135, "symmetry": "Ag", "relative_intensity": null, "raman_active": true, "kinetic_energy": "Y 70%, O 19%"}, {"frequency_cm-1": 141, "symmetry": "B2g", "relative_intensity": null, "raman_active": true, "kinetic_energy": "Y 71%, O 19%"}, {"frequency_cm-1": 149, "symmetry": "B1u (∥ c)", "relative_intensity": 0, "raman_active": false, "kinetic_energy": "Y 73%, O 20%"}, {"frequency_cm-1": 152, "symmetry": "B3u (∥ a)", "relative_intensity": 10, "raman_active": false, "kinetic_energy": "Y 56%, Li 30%"}, {"frequency_cm-1": 155, "symmetry": "B2g", "relative_intensity": null, "raman_active": true, "kinetic_energy": "Y 49%, O 39%"}, {"frequency_cm-1": 156, "symmetry": "B1g", "relative_intensity": null, "raman_active": true, "kinetic_energy": "O 88%", "motion": "turns SiO₄ groups"}, {"frequency_cm-1": 158, "symmetry": "B3g", "relative_intensity": null, "raman_active": true, "kinetic_energy": "O 99%", "motion": "turns SiO₄ groups"}, {"frequency_cm-1": 163, "symmetry": "B3u (∥ a)", "relative_intensity": 4, "raman_active": false, "kinetic_energy": "O 48%, Si 29%, Li 17%", "motion": "shifts SiO₄ groups"}, {"frequency_cm-1": 177, "symmetry": "B1u (∥ c)", "relative_intensity": 8, "raman_active": false, "kinetic_energy": "Li 61%, O 35%"}, {"frequency_cm-1": 183, "symmetry": "B1g", "relative_intensity": null, "raman_active": true, "kinetic_energy": "Y 51%, O 27%, Si 23%"}, {"frequency_cm-1": 185, "symmetry": "B2u (∥ b)", "relative_intensity": 3, "raman_active": false, "kinetic_energy": "Li 46%, Y 28%, O 23%"}, {"frequency_cm-1": 189, "symmetry": "Au", "relative_intensity": null, "raman_active": false, "kinetic_energy": "O 61%, Li 22%, Y 17%", "motion": "turns SiO₄ groups"}, {"frequency_cm-1": 199, "symmetry": "B2u (∥ b)", "relative_intensity": 12, "raman_active": false, "kinetic_energy": "O 68%, Li 21%", "motion": "turns SiO₄ groups"}, {"frequency_cm-1": 202, "symmetry": "B1u (∥ c)", "relative_intensity": 14, "raman_active": false, "kinetic_energy": "Y 41%, O 34%, Si 21%"}, {"frequency_cm-1": 209, "symmetry": "Au", "relative_intensity": null, "raman_active": false, "kinetic_energy": "O 39%, Y 33%, Li 25%"}, {"frequency_cm-1": 214, "symmetry": "Ag", "relative_intensity": null, "raman_active": true, "kinetic_energy": "O 52%, Y 33%"}, {"frequency_cm-1": 220, "symmetry": "B3g", "relative_intensity": null, "raman_active": true, "kinetic_energy": "O 77%, Si 18%"}, {"frequency_cm-1": 220, "symmetry": "B3u (∥ a)", "relative_intensity": 6, "raman_active": false, "kinetic_energy": "Y 39%, O 32%, Li 28%"}, {"frequency_cm-1": 226, "symmetry": "B2g", "relative_intensity": null, "raman_active": true, "kinetic_energy": "O 73%, Si 18%"}, {"frequency_cm-1": 229, "symmetry": "B1g", "relative_intensity": null, "raman_active": true, "kinetic_energy": "O 67%, Y 20%"}, {"frequency_cm-1": 255, "symmetry": "B3u (∥ a)", "relative_intensity": 37, "raman_active": false, "kinetic_energy": "Li 59%, O 28%"}, {"frequency_cm-1": 260, "symmetry": "Au", "relative_intensity": null, "raman_active": false, "kinetic_energy": "Li 51%, O 36%"}, {"frequency_cm-1": 264, "symmetry": "B1u (∥ c)", "relative_intensity": 2, "raman_active": false, "kinetic_energy": "Li 48%, O 29%"}, {"frequency_cm-1": 265, "symmetry": "B2u (∥ b)", "relative_intensity": 10, "raman_active": false, "kinetic_energy": "Li 46%, O 45%"}, {"frequency_cm-1": 266, "symmetry": "Ag", "relative_intensity": null, "raman_active": true, "kinetic_energy": "O 55%, Y 25%, Si 19%", "motion": "stretches Y–O"}, {"frequency_cm-1": 286, "symmetry": "B3g", "relative_intensity": null, "raman_active": true, "kinetic_energy": "O 80%"}, {"frequency_cm-1": 302, "symmetry": "B1g", "relative_intensity": null, "raman_active": true, "kinetic_energy": "O 92%", "motion": "bends SiO₄ groups"}, {"frequency_cm-1": 303, "symmetry": "B3u (∥ a)", "relative_intensity": 18, "raman_active": false, "kinetic_energy": "Li 33%, O 32%, Y 31%"}, {"frequency_cm-1": 304, "symmetry": "B2g", "relative_intensity": null, "raman_active": true, "kinetic_energy": "O 65%, Y 27%", "motion": "stretches Y–O"}, {"frequency_cm-1": 307, "symmetry": "B1u (∥ c)", "relative_intensity": 15, "raman_active": false, "kinetic_energy": "Li 45%, Si 27%, O 22%"}, {"frequency_cm-1": 313, "symmetry": "Ag", "relative_intensity": null, "raman_active": true, "kinetic_energy": "O 83%"}, {"frequency_cm-1": 331, "symmetry": "B2g", "relative_intensity": null, "raman_active": true, "kinetic_energy": "O 37%, Y 37%, Si 26%", "motion": "shifts SiO₄ groups"}, {"frequency_cm-1": 341, "symmetry": "B2u (∥ b)", "relative_intensity": 18, "raman_active": false, "kinetic_energy": "O 74%, Li 25%"}, {"frequency_cm-1": 347, "symmetry": "Au", "relative_intensity": null, "raman_active": false, "kinetic_energy": "Li 74%, O 20%"}, {"frequency_cm-1": 348, "symmetry": "B2u (∥ b)", "relative_intensity": 4, "raman_active": false, "kinetic_energy": "Li 62%, O 27%"}, {"frequency_cm-1": 365, "symmetry": "Au", "relative_intensity": null, "raman_active": false, "kinetic_energy": "O 79%"}, {"frequency_cm-1": 367, "symmetry": "B1u (∥ c)", "relative_intensity": 34, "raman_active": false, "kinetic_energy": "O 52%, Li 41%"}, {"frequency_cm-1": 376, "symmetry": "B3u (∥ a)", "relative_intensity": 11, "raman_active": false, "kinetic_energy": "O 57%, Li 37%"}, {"frequency_cm-1": 394, "symmetry": "B3u (∥ a)", "relative_intensity": 0, "raman_active": false, "kinetic_energy": "Li 68%, O 27%"}, {"frequency_cm-1": 401, "symmetry": "B1u (∥ c)", "relative_intensity": 10, "raman_active": false, "kinetic_energy": "Li 62%, O 31%"}, {"frequency_cm-1": 407, "symmetry": "Ag", "relative_intensity": null, "raman_active": true, "kinetic_energy": "O 94%", "motion": "bends SiO₄ groups"}, {"frequency_cm-1": 407, "symmetry": "B3g", "relative_intensity": null, "raman_active": true, "kinetic_energy": "O 92%", "motion": "stretches Y–O"}, {"frequency_cm-1": 420, "symmetry": "B1g", "relative_intensity": null, "raman_active": true, "kinetic_energy": "O 92%", "motion": "stretches Y–O"}, {"frequency_cm-1": 420, "symmetry": "B2u (∥ b)", "relative_intensity": 39, "raman_active": false, "kinetic_energy": "O 91%", "motion": "bends SiO₄ groups"}, {"frequency_cm-1": 426, "symmetry": "B2g", "relative_intensity": null, "raman_active": true, "kinetic_energy": "O 97%", "motion": "bends SiO₄ groups"}, {"frequency_cm-1": 427, "symmetry": "Au", "relative_intensity": null, "raman_active": false, "kinetic_energy": "O 96%", "motion": "stretches Y–O"}, {"frequency_cm-1": 460, "symmetry": "B1u (∥ c)", "relative_intensity": 14, "raman_active": false, "kinetic_energy": "O 95%", "motion": "bends SiO₄ groups"}, {"frequency_cm-1": 460, "symmetry": "B3u (∥ a)", "relative_intensity": 8, "raman_active": false, "kinetic_energy": "O 83%", "motion": "bends SiO₄ groups"}, {"frequency_cm-1": 485, "symmetry": "B2u (∥ b)", "relative_intensity": 4, "raman_active": false, "kinetic_energy": "O 53%, Si 27%, Li 20%", "motion": "bends SiO₄ groups"}, {"frequency_cm-1": 491, "symmetry": "Au", "relative_intensity": null, "raman_active": false, "kinetic_energy": "O 51%, Si 22%, Li 21%", "motion": "bends SiO₄ groups"}, {"frequency_cm-1": 523, "symmetry": "B1u (∥ c)", "relative_intensity": 3, "raman_active": false, "kinetic_energy": "O 75%", "motion": "bends SiO₄ groups"}, {"frequency_cm-1": 526, "symmetry": "B3g", "relative_intensity": null, "raman_active": true, "kinetic_energy": "O 78%, Si 22%", "motion": "bends SiO₄ groups"}, {"frequency_cm-1": 529, "symmetry": "B1g", "relative_intensity": null, "raman_active": true, "kinetic_energy": "O 78%, Si 17%", "motion": "bends SiO₄ groups"}, {"frequency_cm-1": 533, "symmetry": "Ag", "relative_intensity": null, "raman_active": true, "kinetic_energy": "O 79%, Si 19%", "motion": "bends SiO₄ groups"}, {"frequency_cm-1": 549, "symmetry": "B3u (∥ a)", "relative_intensity": 1, "raman_active": false, "kinetic_energy": "O 69%, Si 18%", "motion": "bends SiO₄ groups"}, {"frequency_cm-1": 555, "symmetry": "B2g", "relative_intensity": null, "raman_active": true, "kinetic_energy": "O 79%, Si 15%", "motion": "bends SiO₄ groups"}, {"frequency_cm-1": 578, "symmetry": "Ag", "relative_intensity": null, "raman_active": true, "kinetic_energy": "O 77%, Si 23%", "motion": "bends SiO₄ groups"}, {"frequency_cm-1": 596, "symmetry": "B1u (∥ c)", "relative_intensity": 13, "raman_active": false, "kinetic_energy": "O 65%, Si 21%", "motion": "bends SiO₄ groups"}, {"frequency_cm-1": 610, "symmetry": "B3u (∥ a)", "relative_intensity": 16, "raman_active": false, "kinetic_energy": "O 69%, Si 23%", "motion": "bends SiO₄ groups"}, {"frequency_cm-1": 630, "symmetry": "B2g", "relative_intensity": null, "raman_active": true, "kinetic_energy": "O 82%, Si 17%", "motion": "bends SiO₄ groups"}, {"frequency_cm-1": 814, "symmetry": "B2u (∥ b)", "relative_intensity": 100, "raman_active": false, "kinetic_energy": "O 61%, Si 38%", "motion": "stretches Si–O antisymmetrically"}, {"frequency_cm-1": 820, "symmetry": "B3g", "relative_intensity": null, "raman_active": true, "kinetic_energy": "O 59%, Si 41%", "motion": "stretches Si–O antisymmetrically"}, {"frequency_cm-1": 824, "symmetry": "Au", "relative_intensity": null, "raman_active": false, "kinetic_energy": "O 58%, Si 41%", "motion": "stretches Si–O antisymmetrically"}, {"frequency_cm-1": 830, "symmetry": "B1g", "relative_intensity": null, "raman_active": true, "kinetic_energy": "O 56%, Si 43%", "motion": "stretches Si–O antisymmetrically"}, {"frequency_cm-1": 840, "symmetry": "B1u (∥ c)", "relative_intensity": 0, "raman_active": false, "kinetic_energy": "O 98%", "motion": "stretches Si–O symmetrically"}, {"frequency_cm-1": 844, "symmetry": "B3u (∥ a)", "relative_intensity": 4, "raman_active": false, "kinetic_energy": "O 97%", "motion": "stretches Si–O symmetrically"}, {"frequency_cm-1": 845, "symmetry": "Ag", "relative_intensity": null, "raman_active": true, "kinetic_energy": "O 94%", "motion": "stretches Si–O"}, {"frequency_cm-1": 856, "symmetry": "B2g", "relative_intensity": null, "raman_active": true, "kinetic_energy": "O 94%", "motion": "stretches Si–O"}, {"frequency_cm-1": 899, "symmetry": "Ag", "relative_intensity": null, "raman_active": true, "kinetic_energy": "O 61%, Si 39%", "motion": "stretches Si–O antisymmetrically"}, {"frequency_cm-1": 899, "symmetry": "B2g", "relative_intensity": null, "raman_active": true, "kinetic_energy": "O 59%, Si 41%", "motion": "stretches Si–O antisymmetrically"}, {"frequency_cm-1": 921, "symmetry": "B3u (∥ a)", "relative_intensity": 82, "raman_active": false, "kinetic_energy": "O 61%, Si 38%", "motion": "stretches Si–O antisymmetrically"}, {"frequency_cm-1": 951, "symmetry": "B1u (∥ c)", "relative_intensity": 64, "raman_active": false, "kinetic_energy": "O 55%, Si 44%", "motion": "stretches Si–O antisymmetrically"}, {"frequency_cm-1": 965, "symmetry": "Ag", "relative_intensity": null, "raman_active": true, "kinetic_energy": "O 55%, Si 45%", "motion": "stretches Si–O antisymmetrically"}, {"frequency_cm-1": 982, "symmetry": "B3u (∥ a)", "relative_intensity": 17, "raman_active": false, "kinetic_energy": "O 52%, Si 47%", "motion": "stretches Si–O antisymmetrically"}, {"frequency_cm-1": 985, "symmetry": "B2g", "relative_intensity": null, "raman_active": true, "kinetic_energy": "O 57%, Si 43%", "motion": "stretches Si–O antisymmetrically"}, {"frequency_cm-1": 1040, "symmetry": "B1u (∥ c)", "relative_intensity": 12, "raman_active": false, "kinetic_energy": "O 55%, Si 43%", "motion": "stretches Si–O antisymmetrically"}]}}, "structure": {"cell": {"a": 10.787, "b": 6.33, "c": 4.902}, "sites": [["Li", "4a", 0, 0, 0], ["Y", "4c", 0.2218, 0.25, 0.4659], ["Si", "4c", 0.4148, 0.25, 0.9059], ["O", "4c", 0.0528, 0.25, 0.7243], ["O", "4c", 0.4062, 0.25, 0.2332], ["O", "8d", 0.1594, 0.5484, 0.2649]], "relaxed_in": "r²SCAN", "starting_structure": "a calculated one from the Materials Cloud three-dimensional crystals database, as copied in the data set Massive Atomic Diversity"}, "ground_state": {"method": "r²SCAN", "program": "dft", "energy_above_hull_meV_per_atom": 16, "magnetic_order": "none"}, "notes_on_the_results": {"notes": ["The second strongest line, at 921 cm⁻¹, is 82% as strong as the strongest, so a small error could make them change places. No line or strength counts as a value, since the structure is unstable.", "The Born charges, as means over directions and each element's atoms, are 1.12 for Li, 3.74 for Y, 3.01 for Si and −1.97 for O. A line's dipole needn't follow from the mean Born charges, since their principal values run from −2.79 to −1.34 for O.", "An imaginary frequency means that in r²SCAN the crystal would distort along that vibration. Moving the atoms along the vibration at 45i cm⁻¹ would lower the space group to Pna2_1.", "The remaining notes are on the crystal's structure and ground state.", "The crystal lies 16 meV per atom above another structure of this formula, one from the Materials Project in space group P2_1/c."]}, "run_times": {"this_property": ["r²SCAN DFPT Γ-point phonons, permittivity and Born charges with their ground state (28 atoms, 36 k-points, further k-points of its own for the field's response): 81 s on 16 vCPUs (Intel Xeon)."]}}